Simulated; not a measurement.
{"formula": "FeI2", "space_group": "C2/m", "property": "surface energy and band edges", "of": {"face": "(0 1 0)", "termination": "FeI2, with FeI2 at 2.06 Å beneath it as cut"}, "method": {"name": "r²SCAN+U+rVV10 (U = 2.5 eV on Fe) on a slab", "program": "dft"}, "notes": ["Those differ slightly, which adds to the error of any difference between the runs, and can by itself fail a check.", "The cut breaks 8.5 Fe–I (2.88 Å) bonds per nm², for the two new faces together.", "In the slab, the orbitals that have a U started from the crystal's own filling. The free atoms were slightly shaken. The outer ions' other fillings weren't searched, and one may lie lower.", "The slab is bare and stoichiometric. A learned potential (PET-OMat) chose its cut and starting positions, from which r²SCAN+U+rVV10 relaxed it, with its middle held.", "The values leave out spin–orbit coupling.", "The remaining notes are on the crystal's structure and ground state.", "In our tests on five chlorides and bromides, the gap in r²SCAN with a U was up to 1.5 eV too narrow.", "With spin–orbit coupling a gap in r²SCAN+U+rVV10 is usually too narrow, so it needn't be nearer the real one than the gap without.", "r²SCAN+U+rVV10 can choose the wrong magnetic order, or give one to a crystal that really has none.", "With a U, an order of the d orbitals can distort a crystal far more than it really does."], "caution": "Some of these results are doubtful; see the notes after them.", "values": {"surface_energy_J_per_m2": null, "ionisation_energy_eV": null, "electron_affinity_eV": null}, "structure": {"cell": {"a": 6.956, "b": 4.119, "c": 6.773, "beta": 90.5}, "sites": [["Fe", "2a", 0, 0, 0], ["I", "4i", 0.3326, 0, 0.2397]], "relaxed_in": "r²SCAN+U+rVV10 (U = 2.5 eV on Fe)", "starting_structure": "a calculated one from the Materials Project", "slab": {"atoms": 36, "thickness_A": 12.4, "surface_cell": {"a": 6.96, "b": 13.55, "gamma": 90.5}}}, "ground_state": {"method": "r²SCAN+U+rVV10", "program": "dft", "energy_above_hull_meV_per_atom": 0, "magnetic_order": "antiferromagnetic"}, "notes_on_the_results": {"notes": ["The slab, or the cell that it's set against, may not have kept the crystal's state of spins and orbitals. So its figures are unreliable, and none is given as a value.", "The remaining notes are on the crystal's structure and ground state.", "The crystal's relaxation began in space group P-3m1 with 3 atoms in the primitive cell, and didn't keep that symmetry.", "An estimate puts this formula's other structure higher. It rests on a stored DFT result in the DFT code's r²SCAN+U, shifted by a fit to the scale of the DFT code's r²SCAN+U+rVV10. Only the shift depends on a structure that a learned potential relaxed.", "In rougher runs, whose k-points may differ, another magnetic order lies only 1.5 meV per Fe below the one that is given, and has a gap in r²SCAN+U+rVV10 that is about 0.4 eV narrower."], "on_the_method": {"known_error": "None applies, since it gives no value."}}, "run_times": {"this_property": ["The learned potential PET-OMat, first guess at the structure, which DFT may not use (6 atoms): 10 s on 4 vCPUs (Intel Xeon).", "The learned potential PET-OMat, screening and relaxations of candidate slabs, 3 runs (at most 96 atoms): from 30 s (1 face) to 2.9 min (13 faces) on 16 vCPUs (AMD EPYC), summing to 4.0 min.", "r²SCAN+U+rVV10 relaxation in a fixed cell, 8 runs (spin-polarised): from 18 s (6 atoms, 72 k-points, 4 steps) to 26 min (36 atoms, 6 k-points, cell with vacuum, 7 steps) on 16 vCPUs, summing to 42 min.", "r²SCAN+U+rVV10 single point, 4 runs (spin-polarised): from 36 s (6 atoms, 60 k-points) to 54 s (12 atoms, 6 k-points, cell with vacuum) on 4 vCPUs (Intel Xeon), summing to 2.9 min.", "r²SCAN+U+rVV10 single point, 7 runs (spin-polarised, cell with vacuum): from 18 s (12 atoms, 15 k-points) to 9.5 min (36 atoms, 6 k-points) on 16 vCPUs, summing to 25 min.", "r²SCAN+U+rVV10 single point with band energies, 2 runs (spin-polarised, cell with vacuum): 2.3 min (18 atoms, 15 k-points, bands at 35 k-points) and 6.1 min (36 atoms, 9 k-points, bands at 20 k-points) on 16 vCPUs (Intel Xeon).", "r²SCAN+U+rVV10 single point with band energies (6 atoms, 45 k-points, bands at 1 k-point, spin-polarised): 24 s on 4 vCPUs (Intel Xeon).", "HSE06 single point with band energies (6 atoms, 45 k-points, bands at 8 k-points, spin-polarised): 49 s on 16 vCPUs (AMD EPYC).", "PBEsol+U single point, 2 runs (6 atoms, 16 k-points, spin-polarised): 7 to 11 s each on 4 vCPUs (AMD EPYC).", "PBEsol+U search for the lowest filling of the orbitals (6 atoms, 16 k-points, spin-polarised, light settings): 14 s on 4 vCPUs (AMD EPYC).", "HSE06 single point with band energies (6 atoms, 45 k-points, bands at 8 k-points, spin-polarised): 3.3 min on 16 vCPUs (AMD EPYC).", "HSE06 single point (12 atoms, 6 k-points, spin-polarised, cell with vacuum): 7.6 min on 16 vCPUs (Intel Xeon).", "r²SCAN+U+rVV10 single point, with its SCF unconverged (36 atoms, 9 k-points, spin-polarised, cell with vacuum): 31 min on 16 vCPUs (Intel Xeon).", "r²SCAN+U+rVV10 single point, with its SCF unconverged, 2 runs (36 atoms, 49 k-points, spin-polarised, cell with vacuum): 1.7 to 2.4 h each on 32 vCPUs (Intel Xeon).", "r²SCAN+U+rVV10 single point (36 atoms, 9 k-points, spin-polarised, cell with vacuum): 2.1 h on 32 vCPUs (Intel Xeon).", "r²SCAN+U+rVV10 single point, out of memory (36 atoms, 49 k-points, spin-polarised, cell with vacuum): 12 s on 32 vCPUs (Intel Xeon).", "HSE06 single point, with its SCF unconverged, 2 runs (24 atoms, 4 k-points, spin-polarised, cell with vacuum): 13 to 14 min each on 16 vCPUs (Intel Xeon).", "r²SCAN+U+rVV10 relaxation in a fixed cell, with its SCF unconverged (36 atoms, 6 k-points, spin-polarised, cell with vacuum): 50 min on 16 vCPUs (Intel Xeon).", "r²SCAN+U+rVV10 relaxation in a fixed cell (36 atoms, 6 k-points, spin-polarised, cell with vacuum, 5 steps): 2.1 h on 32 vCPUs (Intel Xeon).", "Together these used 317 vCPU-hours.", "These runs were for 5 cuts of its faces together."]}}